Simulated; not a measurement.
{"formula": "Cu3Si", "space_group": "I4/mmm", "property": "surface energy and work function", "of": {"face": "(0 0 1)", "terminations": ["2 Cu, with CuSi at 1.79 Å beneath it as cut", "CuSi, with 2 Cu at 1.80 Å beneath it as cut"]}, "method": {"name": "r²SCAN on a slab", "program": "dft", "known_error": "In our r²SCAN tests, work functions were 0.2 eV too low on average and up to 0.7 (37 faces of 16 crystals), and five elements' mean surface energies within 21% of measurement; compounds' are untested."}, "notes": ["The surface stress is rough: in our test on one face of a metal, it went from 0.8 to 1.9 N/m with the mesh and the thickness.", "The cut breaks 31.0 Cu–Cu (2.54 Å) and 31.0 Cu–Si (2.54 Å) bonds per nm², for the two new faces together.", "The slab's two sides differ, so its energy and stress are their means, and any pair of numbers is in the order of the terminations.", "The slab is bare and stoichiometric. A learned potential (PET-OMat) chose its cut and starting positions, from which r²SCAN relaxed it, with its middle held. A reconstruction may have been missed, and no other thickness was tried."], "caution": "The crystal's structure or ground state is in some doubt; see the notes after the results.", "structure": {"cell": {"a": 3.594, "c": 7.176}, "sites": [["Cu", "2a", 0, 0, 0], ["Cu", "4d", 0, 0.5, 0.25], ["Si", "2b", 0, 0, 0.5]], "relaxed_in": "r²SCAN", "starting_structure": "a calculated one from the Alexandria database", "slab": {"atoms": 16, "thickness_A": 14.4, "surface_cell": {"a": 3.59, "b": 3.59, "gamma": 90.0}}}, "values": {"mean_surface_energy_J_per_m2": 1.63, "work_function_eV": [4.62, 4.78], "mean_tensile_surface_stress_averaged_over_directions_N_per_m": 1.0, "outer_atoms_move_out_from_slab_middle_A": [{"Cu": -0.12}, {"Si": -0.06, "Cu": 0.03}]}, "ground_state": {"method": "r²SCAN", "program": "dft", "energy_above_hull_meV_per_atom": 35, "magnetic_order": "none"}, "notes_on_the_results": {"notes": ["Another cut of this face gives 1.66 J/m².", "The remaining notes are on the crystal's structure and ground state.", "Another structure of this formula, one built by analogy in space group Pmmn, lies 22 meV per atom below the crystal."]}, "run_times": {"this_property": ["The learned potential PET-OMat, first guess at the structure, which DFT may not use (4 atoms): 14 s on 4 vCPUs (AMD EPYC).", "The learned potential PET-OMat, screening and relaxations of candidate slabs, 3 runs (at most 112 atoms): from 25 s (1 face) to 1.8 min (13 faces) on 16 vCPUs (AMD EPYC), summing to 2.9 min.", "r²SCAN relaxation in a fixed cell, 5 runs (cell with vacuum, 4 steps): from 16 s (16 atoms, 121 k-points) to 69 s (40 atoms, 54 k-points) on 16 vCPUs (AMD EPYC), summing to 3.1 min.", "r²SCAN single point, 6 runs: from 25 s (8 atoms, 2,299 k-points) to 91 s (40 atoms, 117 k-points, cell with vacuum) on 16 vCPUs (AMD EPYC), summing to 4.5 min.", "r²SCAN single point, 4 runs: from 42 s (4 atoms, 4,864 k-points) to 71 s (4 atoms, 4,576 k-points) on 4 vCPUs (AMD EPYC), summing to 3.8 min.", "Together these used 3.1 vCPU-hours.", "These runs were for 5 cuts of its faces together."]}}